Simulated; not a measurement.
{"material": "Ti₃Pd₅ on AlGaSb₂(001)", "family": "metallic compounds on III–V and II–VI semiconductors", "design": {"semiconductor": "AlGaSb2", "face": "(001)", "contact": "Ti3Pd5"}, "name": "Ti₃Pd₅ on AlGaSb₂(001)", "semiconductor": "AlGaSb2", "semiconductor_face": "(001)", "contact": "Ti3Pd5", "contact_structure": "relaxed from COD 1522190", "contact_space_group": "P4/mmm", "spin": "none, so any magnetic order is left out", "terminating_element": null, "segregated_element": null, "method": "Periodic cells of alternating semiconductor and contact, each with two interfaces and its own orientation of the contact, which takes the strain. The learned potential PET-MAD chose each cell's endings and arrangement. Our DFT code then relaxed all but the semiconductor's middle in r²SCAN (PAW, 480 eV). A barrier joins r²SCAN's Fermi level to the bulk's HSE06 band edges through the electrostatic potential in that middle, with spin–orbit coupling in the valence edge. It and the interface energy are means of the cell's two interfaces. The interface energy is against the bulk semiconductor and the strained contact, whose strain energy is the learned potential's, at the chemical potentials given, which are in the middle of any range that is left free, and against the pure element for any added atoms. That with no reservoir has each cell at the potentials that favour it least, of those that the two crystals allow with the difference between the two mixed elements held as given. A relaxation has settled once its forces are under 0.12 eV/Å and the next step promises under 0.03 eV, or once they are under 0.35 eV/Å and two steps have gained under 0.03 eV.", "check_against_measurements": {"summary": "This method failed its comparison with measurements on such contacts. Against 47 published barriers of cleanly laid contacts on III–V crystals, nearly all pure metals and two on an antimony-covered face, it was 0.30 eV off (root mean square), and 0.19 eV too low on average. The difference between two contacts on one crystal was 0.22 eV off, which is worse than the 0.17 eV of predicting none, though the difference between two semiconductors under one metal did beat that. These compounds, the ordered alloys and interface energies are unchecked. So these values are this method's, and aren't known to be a real contact's.", "properties": {}}, "notes": ["with one cell, the barrier is that of the arrangement found, and another search could give a different one", "every interface is clean and at 0 K; the search lets the outer 3 to 4 Å of each crystal mix, which for a reactive metal can take up most or all of the contact, as that may be only 11 Å thick", "the search is short and can miss the lowest arrangement, and the barriers have no image lowering or band bending", "the k-mesh is shifted to leave out the zone's centre, so states at a band's very edge aren't sampled; a negative barrier means that the Fermi level lies in the band, and its size is rough", "VASP supplied the band edges' small steps from the k-mesh to the true extrema, and the spin–orbit shift", "the two mixed elements' chemical potentials differ as the energies of formation of AlSb and GaSb do, or as nearly as the contact allows", "AlGaSb₂ is an ordered crystal, which stands for the alloy with equal parts", "a parent compound's calculated gap is 0.2 to 0.4 eV too narrow, so this crystal's is probably narrower than the real alloy's"], "caution": "Some of these results are doubtful; see the notes after them.", "electron_barrier_eV": 0.53, "hole_barrier_eV": 0.32, "hse06_band_gap_eV": 0.85, "interface_energy_J_per_m2": 0.07, "interface_energy_with_no_reservoir_J_per_m2": 0.81, "values_are": "means over the cells", "cells_without_a_result": 0, "barrier_standard_error_eV": 0.14, "barrier_standard_error_is": "from the 0.14 eV by which such a contact's cells usually scatter", "chemical_potentials_against_the_elements_eV": {"Al": -0.3, "Ga": -0.23, "Sb": -0.23, "Ti": -0.86, "Pd": -0.51}, "cells": [{"contact_face": "(001)", "contact_strains_percent": [-0.8, -0.8], "area_angstrom2": 95.0, "formula": "Al22Ga20Pd91Sb40Ti45", "electron_barrier_eV": 0.53, "hole_barrier_eV": 0.32, "interface_energy_J_per_m2": 0.07, "rough_electron_barriers_at_the_semiconductors_upper_and_lower_faces_from_the_field_in_its_middle_eV": [0.48, 0.58], "k_mesh": [4, 4, 1], "largest_force_eV_per_angstrom": 0.042, "relaxation_settled": true, "thickest_mixed_layer_angstrom": 1.5, "contact_atoms": 136, "contact_atoms_over_3.6_angstrom_from_the_semiconductors": 93, "structure_from_the_learned_potential": {"lattice_angstrom": [[4.358, 8.716, 0.0], [-8.716, 4.358, 0.0], [2.592, 4.08, 45.67]], "species": ["Ti", "Ti", "Ti", "Ti", "Ti", "Ti", "Ti", "Ti", "Ti", "Pd", "Pd", "Pd", "Pd", "Pd", "Pd", "Pd", "Pd", "Pd", "Pd", "Al", "Pd", "Al", "Al", "Al", "Al", "Pd", "Sb", "Pd", "Pd", "Pd", "Pd", "Pd", "Pd", "Pd", "Sb", "Sb", "Sb", "Sb", "Sb", "Ga", "Ga", "Ga", "Ga", "Ga", "Sb", "Sb", "Sb", "Sb", "Sb", "Al", "Al", "Al", "Al", "Al", "Sb", "Sb", "Sb", "Sb", "Sb", "Ga", "Ga", "Ga", "Ga", "Ga", "Sb", "Sb", "Sb", "Sb", "Sb", "Al", "Al", "Al", "Al", "Al", "Sb", "Sb", "Sb", "Sb", "Sb", "Ga", "Ga", "Ga", "Ga", "Ga", "Sb", "Sb", "Sb", "Sb", "Sb", "Al", "Al", "Al", "Al", "Al", "Sb", "Sb", "Sb", "Sb", "Sb", "Ga", "Ga", "Sb", "Ga", "Ga", "Sb", "Ga", "Sb", "Al", "Al", "Sb", "Pd", "Pd", "Pd", "Pd", "Pd", "Pd", "Pd", "Pd", "Pd", "Ti", "Ti", "Ti", "Ti", "Ti", "Ti", "Ti", "Ti", "Ti", "Pd", "Pd", "Pd", "Pd", "Pd", "Pd", "Pd", "Pd", "Pd", "Pd", "Pd", "Pd", "Pd", "Pd", "Pd", "Pd", "Pd", "Pd", "Ti", "Ti", "Ti", "Ti", "Ti", "Ti", "Ti", "Ti", "Ti", "Pd", "Pd", "Pd", "Pd", "Pd", "Pd", "Pd", "Pd", "Pd", "Pd", "Pd", "Pd", "Pd", "Pd", "Pd", "Pd", "Pd", "Pd", "Ti", "Ti", "Ti", "Ti", "Ti", "Ti", "Ti", "Ti", "Ti", "Pd", "Pd", "Pd", "Pd", "Pd", "Pd", "Pd", "Pd", "Pd", "Ti", "Ti", "Ti", "Ti", "Ti", "Ti", "Ti", "Ti", "Ti", "Pd", "Pd", "Pd", "Pd", "Pd", "Pd", "Pd", "Pd", "Pd", "Pd", "Pd", "Pd", "Pd", "Pd", "Pd", "Pd", "Pd", "Pd"], "cartesian_positions_angstrom": [[-0.852, 2.015, -15.166], [-6.64, 4.928, -15.156], [-5.196, 7.841, -15.157], [-0.849, 9.287, -15.165], [2.052, 7.801, -15.175], [-2.292, 6.349, -15.127], [0.346, 4.82, -14.985], [-4.005, 3.378, -14.958], [-3.998, 10.634, -14.968], [-0.08, 7.274, -13.748], [-1.917, 3.964, -13.681], [-1.92, 11.362, -13.666], [2.368, 5.552, -13.666], [-0.011, 0.069, -13.606], [-7.15, 6.991, -13.589], [-2.831, 8.411, -13.56], [1.526, 9.831, -13.548], [-4.452, 5.898, -13.533], [-4.15, 10.616, -12.247], [-0.583, 2.284, -12.175], [0.195, 4.731, -12.126], [-5.088, 8.195, -12.122], [-0.715, 9.698, -12.12], [2.386, 7.77, -12.111], [-6.339, 4.751, -12.08], [-4.078, 3.42, -12.039], [-2.271, 5.99, -11.785], [-0.037, 7.53, -11.171], [-8.577, 4.404, -10.839], [-6.886, 6.912, -10.854], [-2.436, 1.303, -10.802], [-2.866, 8.412, -10.759], [2.319, 5.715, -10.716], [-2.058, 11.259, -10.723], [-4.624, 6.638, -9.421], [-4.242, 10.755, -9.303], [-4.329, 2.281, -9.254], [-0.33, 2.139, -9.237], [0.55, 6.463, -8.949], [-4.346, 4.48, -7.74], [-4.348, 8.612, -7.688], [-0.006, -0.071, -7.734], [-0.042, 4.299, -7.645], [0.02, 8.78, -7.696], [-6.537, 4.358, -6.152], [2.179, 4.358, -6.152], [2.179, 8.716, -6.152], [-2.179, 4.358, -6.152], [-2.179, 8.716, -6.152], [-2.179, 10.896, -4.608], [-6.537, 6.537, -4.608], [2.179, 6.537, -4.608], [-2.179, 2.179, -4.608], [-2.179, 6.537, -4.608], [-4.358, 2.179, -3.064], [-4.358, 6.537, -3.064], [-4.358, 10.896, -3.064], [0.0, 2.179, -3.064], [0.0, 6.537, -3.064], [-4.358, 4.358, -1.532], [-4.358, 8.716, -1.532], [0.0, 0.0, -1.532], [0.0, 4.358, -1.532], [0.0, 8.716, -1.532], [-6.537, 4.358, 0.0], [2.179, 4.358, 0.0], [2.179, 8.716, 0.0], [-2.179, 4.358, 0.0], [-2.179, 8.716, 0.0], [-2.179, 10.896, 1.544], [-6.537, 6.537, 1.544], [2.179, 6.537, 1.544], [-2.179, 2.179, 1.544], [-2.179, 6.537, 1.544], [-4.358, 2.179, 3.088], [-4.358, 6.537, 3.088], [-4.358, 10.896, 3.088], [0.0, 2.179, 3.088], [0.0, 6.537, 3.088], [-4.358, 4.358, 4.62], [-4.358, 8.716, 4.62], [0.0, 0.0, 4.62], [0.0, 4.358, 4.62], [0.0, 8.716, 4.62], [-6.537, 4.358, 6.152], [2.179, 4.358, 6.152], [2.179, 8.716, 6.152], [-2.179, 4.358, 6.152], [-2.179, 8.716, 6.152], [-2.185, 10.949, 7.708], [-6.524, 6.506, 7.742], [2.119, 6.539, 7.691], [-2.108, 2.181, 7.762], [-2.205, 6.512, 7.627], [-4.364, 2.608, 9.226], [-4.452, 11.399, 9.211], [0.11, 1.554, 9.273], [-0.115, 6.33, 9.195], [-4.258, 6.257, 9.256], [-0.186, 8.832, 9.97], [-4.285, 8.834, 10.022], [-6.544, 8.223, 11.572], [-7.566, 5.249, 11.787], [-5.043, 3.95, 11.773], [-1.796, 2.748, 11.802], [-0.616, 5.303, 11.761], [-2.112, 9.349, 11.847], [-3.529, 6.792, 11.92], [-4.976, 11.273, 11.925], [1.254, 8.346, 12.149], [-2.781, 11.696, 13.213], [-4.498, 9.084, 13.224], [-3.039, 4.74, 13.256], [1.497, 5.854, 13.278], [-5.572, 6.253, 13.316], [-0.813, 0.376, 13.309], [-1.296, 7.157, 13.328], [0.163, 10.754, 13.352], [0.394, 2.993, 13.426], [-1.923, 9.605, 14.788], [-1.981, 2.45, 14.814], [-4.962, 11.198, 14.886], [0.888, 8.276, 14.876], [-0.569, 5.191, 14.889], [-3.453, 6.836, 14.904], [-4.948, 3.93, 14.899], [-6.339, 8.278, 14.96], [-7.708, 5.255, 14.967], [-4.101, 9.049, 16.078], [-2.702, 11.698, 16.081], [3.043, 9.054, 16.098], [-2.772, 4.622, 16.1], [1.552, 6.115, 16.092], [-1.229, 7.409, 16.094], [0.206, 10.473, 16.104], [-5.625, 6.118, 16.165], [0.239, 3.037, 16.18], [-1.896, 9.593, 17.718], [0.875, 8.279, 17.728], [-4.948, 11.194, 17.686], [-3.46, 6.832, 17.719], [-0.537, 5.237, 17.72], [-6.298, 8.342, 17.715], [-4.942, 3.901, 17.72], [-1.992, 2.503, 17.739], [-7.795, 5.169, 17.721], [-1.295, 7.437, 19.086], [1.636, 6.084, 19.082], [-4.127, 9.003, 19.072], [-2.725, 4.631, 19.096], [0.251, 3.109, 19.078], [-5.68, 6.063, 19.071], [0.223, 10.45, 19.098], [3.034, 8.974, 19.075], [-2.69, 11.803, 19.09], [-1.88, 9.649, 20.451], [0.771, 8.206, 20.464], [-4.871, 11.187, 20.435], [-3.603, 6.78, 20.46], [-0.465, 5.283, 20.458], [-6.262, 8.294, 20.454], [-4.869, 3.934, 20.453], [-1.89, 2.484, 20.464], [-7.92, 5.226, 20.461], [-1.414, 7.408, 22.042], [1.704, 6.095, 22.057], [-4.071, 9.039, 22.049], [-2.669, 4.65, 22.047], [0.313, 3.138, 22.056], [-5.794, 6.024, 22.046], [0.279, 10.477, 22.041], [2.925, 8.928, 22.041], [-2.639, 11.825, 22.046], [-1.879, 9.657, 23.29], [0.77, 8.198, 23.295], [-4.843, 11.203, 23.28], [-3.59, 6.753, 23.294], [-0.471, 5.35, 23.271], [-6.246, 8.246, 23.283], [-4.848, 3.934, 23.273], [-1.896, 2.435, 23.276], [-7.934, 5.254, 23.298], [-1.575, 7.371, 24.869], [1.833, 5.988, 24.871], [-4.045, 9.15, 24.864], [-2.527, 4.536, 24.864], [0.322, 3.325, 24.868], [-5.934, 5.935, 24.87], [0.313, 10.612, 24.857], [2.773, 8.862, 24.863], [-2.517, 11.784, 24.867], [-1.878, 9.667, 26.438], [0.743, 8.178, 26.422], [-4.816, 11.207, 26.435], [-3.615, 6.735, 26.429], [-0.458, 5.388, 26.441], [-6.231, 8.224, 26.441], [-4.819, 3.94, 26.442], [-1.884, 2.419, 26.433], [-7.968, 5.271, 26.428], [-1.494, 7.426, 27.696], [1.759, 6.061, 27.697], [-4.056, 9.043, 27.698], [-2.602, 4.631, 27.689], [0.307, 3.223, 27.691], [-5.85, 5.966, 27.696], [0.281, 10.48, 27.682], [2.862, 8.872, 27.677], [-2.592, 11.862, 27.7], [-1.847, 9.676, 29.313], [0.687, 8.175, 29.25], [-4.801, 11.231, 29.295], [-3.672, 6.722, 29.258], [-0.445, 5.416, 29.31], [-6.206, 8.219, 29.292], [-4.784, 3.947, 29.307], [-1.87, 2.411, 29.228], [-8.033, 5.252, 29.249]]}, "structure_relaxed_in_r2scan": {"lattice_angstrom": [[4.358, 8.716, 0.0], [-8.716, 4.358, 0.0], [2.584, 4.077, 45.645]], "species": ["Ti", "Ti", "Ti", "Ti", "Ti", "Ti", "Ti", "Ti", "Ti", "Pd", "Pd", "Pd", "Pd", "Pd", "Pd", "Pd", "Pd", "Pd", "Pd", "Al", "Pd", "Al", "Al", "Al", "Al", "Pd", "Sb", "Pd", "Pd", "Pd", "Pd", "Pd", "Pd", "Pd", "Sb", "Sb", "Sb", "Sb", "Sb", "Ga", "Ga", "Ga", "Ga", "Ga", "Sb", "Sb", "Sb", "Sb", "Sb", "Al", "Al", "Al", "Al", "Al", "Sb", "Sb", "Sb", "Sb", "Sb", "Ga", "Ga", "Ga", "Ga", "Ga", "Sb", "Sb", "Sb", "Sb", "Sb", "Al", "Al", "Al", "Al", "Al", "Sb", "Sb", "Sb", "Sb", "Sb", "Ga", "Ga", "Ga", "Ga", "Ga", "Sb", "Sb", "Sb", "Sb", "Sb", "Al", "Al", "Al", "Al", "Al", "Sb", "Sb", "Sb", "Sb", "Sb", "Ga", "Ga", "Sb", "Ga", "Ga", "Sb", "Ga", "Sb", "Al", "Al", "Sb", "Pd", "Pd", "Pd", "Pd", "Pd", "Pd", "Pd", "Pd", "Pd", "Ti", "Ti", "Ti", "Ti", "Ti", "Ti", "Ti", "Ti", "Ti", "Pd", "Pd", "Pd", "Pd", "Pd", "Pd", "Pd", "Pd", "Pd", "Pd", "Pd", "Pd", "Pd", "Pd", "Pd", "Pd", "Pd", "Pd", "Ti", "Ti", "Ti", "Ti", "Ti", "Ti", "Ti", "Ti", "Ti", "Pd", "Pd", "Pd", "Pd", "Pd", "Pd", "Pd", "Pd", "Pd", "Pd", "Pd", "Pd", "Pd", "Pd", "Pd", "Pd", "Pd", "Pd", "Ti", "Ti", "Ti", "Ti", "Ti", "Ti", "Ti", "Ti", "Ti", "Pd", "Pd", "Pd", "Pd", "Pd", "Pd", "Pd", "Pd", "Pd", "Ti", "Ti", "Ti", "Ti", "Ti", "Ti", "Ti", "Ti", "Ti", "Pd", "Pd", "Pd", "Pd", "Pd", "Pd", "Pd", "Pd", "Pd", "Pd", "Pd", "Pd", "Pd", "Pd", "Pd", "Pd", "Pd", "Pd"], "cartesian_positions_angstrom": [[-0.857, 2.015, -15.135], [-6.651, 4.938, -15.131], [-5.2, 7.849, -15.121], [-0.862, 9.288, -15.122], [2.035, 7.804, -15.16], [-2.301, 6.334, -15.06], [0.377, 4.828, -14.988], [-3.984, 3.389, -14.955], [-3.976, 10.638, -14.943], [-0.076, 7.247, -13.747], [-1.882, 3.96, -13.678], [-1.903, 11.399, -13.665], [2.379, 5.562, -13.653], [-0.033, 0.025, -13.617], [-7.193, 7.011, -13.605], [-2.81, 8.408, -13.552], [1.509, 9.843, -13.537], [-4.492, 5.894, -13.517], [-4.131, 10.577, -12.258], [-0.603, 2.291, -12.178], [0.23, 4.754, -12.117], [-5.127, 8.174, -12.145], [-0.731, 9.718, -12.125], [2.337, 7.782, -12.151], [-6.358, 4.746, -12.102], [-4.062, 3.43, -12.046], [-2.317, 5.922, -11.79], [-0.08, 7.536, -11.199], [-8.628, 4.397, -10.909], [-6.91, 6.865, -10.888], [-2.467, 1.299, -10.815], [-2.917, 8.326, -10.81], [2.358, 5.802, -10.707], [-2.081, 11.278, -10.735], [-4.662, 6.662, -9.408], [-4.236, 10.797, -9.247], [-4.351, 2.269, -9.244], [-0.345, 2.11, -9.238], [0.526, 6.463, -8.968], [-4.342, 4.487, -7.755], [-4.348, 8.635, -7.675], [0.002, -0.049, -7.702], [-0.032, 4.273, -7.656], [0.013, 8.785, -7.696], [-6.537, 4.358, -6.152], [2.179, 4.358, -6.152], [2.179, 8.716, -6.152], [-2.179, 4.358, -6.152], [-2.179, 8.716, -6.152], [-2.179, 10.896, -4.608], [-6.537, 6.537, -4.608], [2.179, 6.537, -4.608], [-2.179, 2.179, -4.608], [-2.179, 6.537, -4.608], [-4.358, 2.179, -3.064], [-4.358, 6.537, -3.064], [-4.358, 10.896, -3.064], [0.0, 2.179, -3.064], [0.0, 6.537, -3.064], [-4.358, 4.358, -1.532], [-4.358, 8.716, -1.532], [0.0, 0.0, -1.532], [0.0, 4.358, -1.532], [0.0, 8.716, -1.532], [-6.537, 4.358, 0.0], [2.179, 4.358, 0.0], [2.179, 8.716, 0.0], [-2.179, 4.358, 0.0], [-2.179, 8.716, 0.0], [-2.179, 10.896, 1.544], [-6.537, 6.537, 1.544], [2.179, 6.537, 1.544], [-2.179, 2.179, 1.544], [-2.179, 6.537, 1.544], [-4.358, 2.179, 3.088], [-4.358, 6.537, 3.088], [-4.358, 10.896, 3.088], [0.0, 2.179, 3.088], [0.0, 6.537, 3.088], [-4.358, 4.358, 4.62], [-4.358, 8.716, 4.62], [0.0, 0.0, 4.62], [0.0, 4.358, 4.62], [0.0, 8.716, 4.62], [-6.537, 4.358, 6.152], [2.179, 4.358, 6.152], [2.179, 8.716, 6.152], [-2.179, 4.358, 6.152], [-2.179, 8.716, 6.152], [-2.206, 10.94, 7.717], [-6.499, 6.512, 7.739], [2.1, 6.533, 7.713], [-2.115, 2.184, 7.745], [-2.201, 6.512, 7.637], [-4.365, 2.532, 9.236], [-4.464, 11.356, 9.232], [0.102, 1.478, 9.214], [-0.135, 6.266, 9.244], [-4.249, 6.248, 9.273], [-0.24, 8.771, 10.047], [-4.278, 8.821, 10.137], [-6.587, 8.149, 11.564], [-7.668, 5.386, 11.769], [-4.903, 3.954, 11.75], [-1.846, 2.618, 11.731], [-0.604, 5.273, 11.844], [-2.12, 9.496, 11.924], [-3.539, 6.721, 11.949], [-4.911, 11.266, 11.971], [1.242, 8.253, 12.164], [-2.678, 12.001, 13.159], [-4.493, 8.902, 13.142], [-2.863, 4.684, 13.266], [1.589, 5.81, 13.274], [-5.617, 6.075, 13.316], [-0.84, 0.429, 13.299], [-1.387, 7.19, 13.306], [0.234, 10.774, 13.372], [0.239, 3.142, 13.44], [-1.96, 9.669, 14.768], [-1.979, 2.441, 14.889], [-4.902, 11.17, 14.845], [0.892, 8.258, 14.849], [-0.542, 5.298, 14.912], [-3.467, 6.799, 14.912], [-4.896, 3.936, 14.904], [-6.336, 8.234, 14.944], [-7.743, 5.322, 14.964], [-4.119, 9.016, 16.042], [-2.691, 11.803, 16.054], [3.056, 8.963, 16.094], [-2.718, 4.621, 16.133], [1.651, 6.1, 16.086], [-1.266, 7.522, 16.085], [0.17, 10.416, 16.116], [-5.625, 6.078, 16.18], [0.214, 3.133, 16.207], [-1.975, 9.672, 17.729], [0.882, 8.241, 17.732], [-4.874, 11.154, 17.699], [-3.452, 6.822, 17.712], [-0.513, 5.358, 17.712], [-6.288, 8.31, 17.708], [-4.904, 3.876, 17.719], [-2.002, 2.428, 17.713], [-7.825, 5.241, 17.712], [-1.291, 7.496, 19.1], [1.659, 6.078, 19.092], [-4.141, 8.986, 19.097], [-2.702, 4.621, 19.078], [0.218, 3.148, 19.075], [-5.657, 6.06, 19.08], [0.204, 10.427, 19.092], [3.055, 8.959, 19.087], [-2.692, 11.853, 19.098], [-1.934, 9.691, 20.477], [0.831, 8.214, 20.482], [-4.864, 11.168, 20.459], [-3.536, 6.764, 20.464], [-0.486, 5.325, 20.46], [-6.311, 8.26, 20.457], [-4.858, 3.906, 20.463], [-1.942, 2.458, 20.456], [-7.875, 5.294, 20.461], [-1.364, 7.458, 22.068], [1.692, 6.074, 22.075], [-4.124, 8.991, 22.07], [-2.671, 4.631, 22.07], [0.248, 3.156, 22.075], [-5.724, 6.035, 22.071], [0.245, 10.447, 22.069], [2.997, 8.945, 22.067], [-2.666, 11.871, 22.071], [-1.933, 9.683, 23.303], [0.827, 8.21, 23.308], [-4.858, 11.179, 23.304], [-3.533, 6.763, 23.314], [-0.491, 5.349, 23.298], [-6.294, 8.242, 23.307], [-4.856, 3.91, 23.299], [-1.938, 2.438, 23.302], [-7.884, 5.297, 23.313], [-1.48, 7.404, 24.865], [1.772, 6.016, 24.867], [-4.084, 9.104, 24.861], [-2.584, 4.58, 24.863], [0.276, 3.263, 24.866], [-5.846, 5.963, 24.863], [0.281, 10.541, 24.858], [2.86, 8.905, 24.855], [-2.573, 11.82, 24.868], [-1.92, 9.68, 26.425], [0.799, 8.195, 26.422], [-4.836, 11.19, 26.425], [-3.561, 6.754, 26.427], [-0.477, 5.371, 26.434], [-6.266, 8.228, 26.433], [-4.832, 3.919, 26.433], [-1.925, 2.43, 26.432], [-7.917, 5.291, 26.428], [-1.442, 7.45, 27.662], [1.746, 6.053, 27.68], [-4.08, 9.036, 27.676], [-2.618, 4.637, 27.67], [0.285, 3.216, 27.673], [-5.795, 5.974, 27.655], [0.244, 10.461, 27.661], [2.913, 8.892, 27.641], [-2.603, 11.867, 27.682], [-1.872, 9.684, 29.317], [0.73, 8.18, 29.225], [-4.805, 11.228, 29.277], [-3.629, 6.732, 29.236], [-0.461, 5.402, 29.304], [-6.225, 8.211, 29.274], [-4.791, 3.928, 29.307], [-1.909, 2.416, 29.203], [-7.992, 5.275, 29.225]]}}], "notes_on_the_results": {"notes": ["the search could add or remove atoms at the chemical potentials given, as if from a reservoir, and the interface energy includes what that gained; had the two crystals been their only source, with pure elements left over or the alloy's proportions shifted, the same cells would give 0.81 J/m², or less if those elements reacted in turn", "along (001) this ordered alloy is a stack of pure planes, and the search tried only three of each face's four endings, so which parent compound's layer meets the contact, and a surplus of up to a plane, may come from that limit or from only a slight preference"]}, "run_times": ["structure search with the learned potential PET-MAD, 3 runs (74 to 218 atoms): 509 to 1,553 s each on 16 vCPUs (AMD EPYC).", "r²SCAN relaxation in our DFT code (218 atoms): 617 s on 60 vCPUs (AMD EPYC).", "r²SCAN single point in our DFT code (218 atoms): 1,739 s on 60 vCPUs (AMD EPYC)."]}